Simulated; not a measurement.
{"reaction": "NbF4(NEt2) → NbF4 + NEt2", "what": "Loss of NEt2 from (diethylamido)tetrafluoroniobium as a radical, in the gas", "ligands": {"NEt2": "diethylamido"}, "about": "Each species is calculated as one uncharged molecule in vacuum, in its lowest form found, whatever its form in a real solid, liquid or vapour. Molecules are chosen to fill series, and some have never been made.", "series": ["Loss of X from NbF4X as a radical, in the gas", "Loss of NEt2 from Nb(NEt2)Z4 as a radical, in the gas"], "method": {"program": "The DFT code, in Gaussian basis sets, with all electrons and scalar relativity (X2C).", "structures": "Shapes, conformers and spins were searched with the learned potential OrbMol-v2. The lowest few of each spin were then relaxed in PBE0-D3(BJ), which also gave the harmonic vibrations. That used x2c-TZVPPall on C and H, and the energies' basis on other atoms.", "energies": "Single points on those structures, each with a search for lower electronic states, in x2c-TZVPPall (quadruple zeta from K on) with added diffuse functions, and with no counterpoise correction. Open shells are unrestricted, and so is a singlet where that lowers it. Each species has the spin that is lowest in ωB97M-V, which is the main method. ωB97M(2) is a double hybrid. Its second-order term can fail badly for a partly filled d shell, above all in the first row.", "CCSD(T)": "On restricted Hartree–Fock orbitals, in x2c-TZVPPall, plus MP2's change on going to x2c-QZVPPall with added diffuse functions. Hf to Hg instead have cc-pwCVTZ-PP and cc-pwCVQZ-PP, with core potentials. The valence is correlated, with any shells just under it, and the rest is frozen. It isn't extrapolated to a complete basis.", "thermal_terms": "An ideal gas at 1 bar, of rigid rotors with PBE0-D3(BJ)'s unscaled harmonic vibrations. The entropy of modes under about 100 cm⁻¹ is damped by Grimme's formula. Only one conformer counts, so entropies and free energies of floppy molecules are rough. All the methods share these terms, and the spin–orbit shift.", "charges_and_bond_orders": "Intrinsic charges and spin populations come from the DFT code's own form of intrinsic atomic orbitals, and bond orders are Wiberg–Mayer indices in similar orbitals.", "spin_orbit_coupling": "Its shift is that of self-consistent two-component PBE0, in a triple-zeta basis with spin–orbit core potentials on heavy atoms. A light degenerate radical has its first-order lowering instead, and a free F, Cl or Br atom has its hydride's shift plus that lowering (an atom's from the DFT code's built-in PBE atom)."}, "check_against_measurements": "This reaction counts as unchecked, as the check had too few cases like it. On 30 measured transition metals' bond enthalpies (nearly all to F, Cl or methyl, and none of them to Zr or Hf), ωB97M-V is off by a mean of 18 kJ/mol (4.8%), and passes the marks that were set beforehand.", "check_of_the_search": "Of 139 random reactions that were searched again, with 2.5 times the effort and other random starts, 0 of 263 species and 2 of 32 saddles came out over 4 kJ/mol lower. The largest fall in a barrier was 41 kJ/mol (13%). The reaction enthalpies moved by a mean of 0.1 kJ/mol (0.04%). That leaves out 1 whose repeat hadn't ended.", "products_less_reactants": {"enthalpy_at_298_K_kJ_per_mol": {"ωB97M-V": 291.8, "PBE0-D3(BJ)": 290.2, "r²SCAN-D4": 298.4, "ωB97M(2)": 309.8, "CCSD(T)": 313.4}, "agreement": "The 5 values agree on its sign. They span 23 kJ/mol, or 8% of ωB97M-V's.", "its_parts_kJ_per_mol": {"ωB97M-V electronic energy": 305.2, "spin–orbit shift": -0.2, "PBE0-D3(BJ) zero-point energy": -14.6, "heating to 298 K": 1.4}, "PBE0-D3(BJ)_entropy_at_298_K_J_per_mol_K": 191, "ωB97M-V_Gibbs_energy_at_1_bar_kJ_per_mol": {"298 K": 235, "500 K": 194, "700 K": 154}, "D3(BJ)_dispersion's_part_of_PBE0's_value_kJ_per_mol": 19.3}, "the_broken_bond_in_PBE0-D3(BJ)": {"ligand": "NEt2", "distances_Å": {"Nb–N": 1.903}, "bond_order": 1.19, "relaxed_force_constant_N_per_m": 415, "ligand's_intrinsic_charge_e": -0.07, "ligand's_Bader_charge_e": -0.29, "electronic_energy_to_part_the_unrelaxed_fragments_kJ_per_mol": 408, "their_relaxation_afterwards_kJ_per_mol": {"the rest": -85, "the ligand": -20}}, "ceilings_on_the_rate": {"method": "A rough ceiling, as no path was searched: the equilibrium constant, times the rate at which the two products would rejoin if every collision of hard spheres 5 Å across did so, and at most kT/h. A barrier to rejoining, a change of spin or the need to line up makes the real rate lower, perhaps by powers of ten. It's the forward rate alone, in the high-pressure limit, so a small molecule at a reactor's pressure can be far slower, and a surface far faster. The rates aren't checked against measurements, and an error of 10 kJ/mol changes one 8-fold at 300 °C. The methods share their entropies, whose error can be tenfold too, and isn't in the spread.", "200 °C": {"log10_of_the_rate_per_s": {"ωB97M-V": -12.3, "PBE0-D3(BJ)": -12.1, "r²SCAN-D4": -13.0, "ωB97M(2)": -14.3, "CCSD(T)": -14.7}, "spread_across_methods_in_powers_of_ten": 2.6, "in_ωB97M-V": {"set_by": "the products' parting", "ΔH_kJ_per_mol": 290, "log10_of_the_prefactor_of_exp(−ΔH/RT)_per_s": 19.7}}, "300 °C": {"log10_of_the_rate_per_s": {"ωB97M-V": -6.7, "PBE0-D3(BJ)": -6.5, "r²SCAN-D4": -7.3, "ωB97M(2)": -8.3, "CCSD(T)": -8.6}, "spread_across_methods_in_powers_of_ten": 2.1, "in_ωB97M-V": {"set_by": "the products' parting", "ΔH_kJ_per_mol": 289, "log10_of_the_prefactor_of_exp(−ΔH/RT)_per_s": 19.7}}, "400 °C": {"log10_of_the_rate_per_s": {"ωB97M-V": -2.7, "PBE0-D3(BJ)": -2.6, "r²SCAN-D4": -3.2, "ωB97M(2)": -4.1, "CCSD(T)": -4.4}, "spread_across_methods_in_powers_of_ten": 1.8, "in_ωB97M-V": {"set_by": "the products' parting", "ΔH_kJ_per_mol": 288, "log10_of_the_prefactor_of_exp(−ΔH/RT)_per_s": 19.6}}}, "species": [{"species": "NbF4(NEt2)", "name": "(diethylamido)tetrafluoroniobium", "formula": "C4H10F4NNb", "spin": "singlet", "starts_relaxed": {"by the learned potential": 32, "by DFT, until clearly higher": 3}, "in_PBE0-D3(BJ)": {"bonds_to_the_centre": [{"ligand": "F", "count": 2, "distances_Å": {"Nb–F": 1.863}, "bond_order": 0.8, "relaxed_force_constant_N_per_m": 391, "ligand's_intrinsic_charge_e": -0.47}, {"ligand": "F", "count": 2, "distances_Å": {"Nb–F": 1.886}, "bond_order": 0.75, "relaxed_force_constant_N_per_m": 363, "ligand's_intrinsic_charge_e": -0.5}, {"ligand": "NEt2", "count": 1, "distances_Å": {"Nb–N": 1.903}, "bond_order": 1.19, "relaxed_force_constant_N_per_m": 415, "ligand's_intrinsic_charge_e": -0.07}], "angles_degrees": {"F–Nb–F": [86, 89, 136, 166], "F–Nb–N": [97, 112]}, "centre's_charge_e": {"intrinsic": 2.02, "Bader": 2.95}, "dipole_moment_D": 4.92, "highest_filled_level_eV": -7.93, "orbital_gap_eV": 5.55, "zero_point_energy_kJ_per_mol": 388.7, "entropy_at_298_K_J_per_mol_K": 482, "strongest_harmonic_infrared_bands_[cm⁻¹,km/mol]": [[660, 300], [684, 162], [696, 236], [1035, 56], [1183, 58]], "atoms_Å": "Nb 0.000 0.000 0.000; F 1.392 -1.163 0.426; F -1.033 -1.550 -0.297; F 1.255 1.406 -0.075; F -0.714 0.723 -1.561; C -2.804 -0.667 2.556; C -1.325 -0.333 2.601; N -0.926 0.600 1.551; C -1.267 2.008 1.729; C -0.359 2.708 2.723; H -3.059 -1.130 1.602; H -3.052 -1.366 3.356; H -3.422 0.223 2.688; H -1.044 0.091 3.570; H -0.740 -1.250 2.489; H -1.199 2.506 0.758; H -2.315 2.078 2.034; H -0.652 3.754 2.821; H -0.419 2.252 3.713; H 0.676 2.669 2.384"}}, {"species": "NbF4", "name": "niobium tetrafluoride", "formula": "F4Nb", "spin": "doublet", "⟨S²⟩_in_ωB97M-V": 0.751, "starts_relaxed": {"by the learned potential": 16, "by DFT, until clearly higher": 6}, "in_PBE0-D3(BJ)": {"bonds_to_the_centre": [{"ligand": "F", "count": 4, "distances_Å": {"Nb–F": 1.856}, "bond_order": 0.85, "relaxed_force_constant_N_per_m": 442, "ligand's_intrinsic_charge_e": -0.47}], "angles_degrees": {"F–Nb–F": [100, 130]}, "centre's_charge_e": {"intrinsic": 1.89, "Bader": 2.62}, "centre's_intrinsic_spin_population": 0.93, "dipole_moment_D": 0.0, "highest_filled_level_eV": -6.53, "orbital_gap_eV": 3.97, "zero_point_energy_kJ_per_mol": 21.6, "entropy_at_298_K_J_per_mol_K": 336, "strongest_harmonic_infrared_bands_[cm⁻¹,km/mol]": [[164, 59], [657, 118], [711, 485]], "atoms_Å": "Nb 0.000 0.000 0.000; F 0.040 1.350 -1.274; F -0.853 -0.076 1.647; F 1.773 0.017 0.551; F -0.960 -1.292 -0.924"}}, {"species": "NEt2", "name": "diethylaminyl radical", "formula": "C4H10N", "smiles": "CC[N]CC", "spin": "doublet", "⟨S²⟩_in_ωB97M-V": 0.754}], "run_times": ["search over shapes, conformers and spins, with the learned potential OrbMol-v2, 3 runs (5 to 20 atoms): 16 to 194 s each on 4 vCPUs (AMD EPYC).", "PBE0-D3(BJ) relaxations and vibrations, in the DFT code (20 atoms): 787 s on 8 vCPUs (AMD EPYC).", "single points in four functionals, with PBE0's charges and bond orders, in the DFT code (20 atoms): 177 s on 8 vCPUs (AMD EPYC).", "PBE0-D3(BJ) relaxations and vibrations, in the DFT code, 2 runs (5 to 15 atoms): 48 to 573 s each on 4 vCPUs (AMD EPYC).", "single points in four functionals, with PBE0's charges and bond orders, in the DFT code, 2 runs (5 to 15 atoms): 49 to 64 s each on 4 vCPUs (AMD EPYC).", "PBE0 single points without and with spin–orbit coupling, in the DFT code (20 atoms): 28 s on 8 vCPUs (AMD EPYC).", "CCSD(T) in a triple-zeta basis, and MP2 in a quadruple-zeta one, in the DFT code (20 atoms): 33 s on one H200.", "PBE0 single points without and with spin–orbit coupling, in the DFT code, 2 runs (5 to 15 atoms): 21 to 57 s each on 4 vCPUs (AMD EPYC).", "CCSD(T) in a triple-zeta basis, and MP2 in a quadruple-zeta one, in the DFT code (5 atoms): 115 s on 8 vCPUs (AMD EPYC).", "CCSD(T) in a triple-zeta basis, and MP2 in a quadruple-zeta one, in the DFT code (15 atoms): 129 s on 16 vCPUs (AMD EPYC).", "PBE0-D3(BJ) single points of the two unrelaxed fragments, in the DFT code (5 atoms): 13 s on 8 vCPUs (AMD EPYC)."]}